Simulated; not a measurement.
{"formula": "Ba2Bi2Se5", "space_group": "P-3m1", "property": "relaxed structure and formation energy", "method": {"name": "r²SCAN+rVV10", "program": "dft", "known_error": "On layered crystals in our tests, it missed measured formation enthalpies by 0.08 eV per atom and volumes by 1.9% on average. Its competing phases and elements may have used any of our builds. Put on one zero, their energies agreed within 0.13 meV per atom in nine of ten, but about one magnetic run in fifty ended in another state."}, "notes": ["A learned potential took the relaxation's first steps, and DFT finished it. No distortion of lower symmetry was looked for, except any that an order of spins or orbitals brings, so the crystal may be unstable against one.", "The values with spin–orbit coupling rest on a further run, with no atom moved. All the others leave it out. In our tests on four compounds of Pb, formation energies lay 0.12 eV per atom below measured enthalpies on average without the coupling, and 0.03 below with it.", "The hull is built from a list of measured and predicted phases of these elements, in the same method. Most of those were relaxed by a learned potential and then loosely by DFT, which in a few left the potential's cell as it was.", "Without spin–orbit coupling, which lowers free atoms of Tl, Pb, Bi and Po, the cohesive energy is too high.", "A label such as Se1 counts that element's sites, in the structure's order.", "The formation energy is relative to bcc Ba, rhombohedral Bi and trigonal Se.", "Our list of phases has no other structure of this formula, so none was compared.", "Its two gaps alone don't show whether spin–orbit coupling has inverted the bands.", "Without spin–orbit coupling, the gap in r²SCAN+rVV10 of a compound of Pb, Bi or Po can be far wider than the real one, as it is in PbTe and Bi₂Te₃.", "With spin–orbit coupling a gap in r²SCAN+rVV10 is usually too narrow, unless the bands are inverted, so it needn't be nearer the real one than the gap without."], "structure": {"cell": {"a": 4.377, "c": 17.277}, "sites": [["Ba", "2d", "1/3", "2/3", 0.1169], ["Bi", "2c", 0, 0, 0.3412], ["Se", "1a", 0, 0, 0], ["Se", "2d", "1/3", "2/3", 0.4234], ["Se", "2d", "1/3", "2/3", 0.7673]], "relaxed_in": "r²SCAN+rVV10", "before_relaxation": {"source": "a calculated one from the Open Quantum Materials Database", "space_group": "P-3m1", "cell": {"a": 4.419, "c": 17.694}, "sites": [["Ba", "2d", "1/3", "2/3", 0.1145], ["Bi", "2c", 0, 0, 0.3343], ["Se", "1a", 0, 0, 0], ["Se", "2d", "1/3", "2/3", 0.4162], ["Se", "2d", "1/3", "2/3", 0.772]]}}, "values": {"formation_energy_eV_per_atom": -1.244, "energy_above_hull_meV_per_atom": 97, "cohesive_energy_eV_per_atom": 3.81, "band_gap_eV": 0.76, "gap_is_direct": true, "least_direct_gap_eV": 0.76, "density_g_per_cm3": 6.3, "volume_Å3_per_atom": 31.85, "magnetic_order": "none", "formation_energy_with_spin_orbit_eV_per_atom": -1.187, "band_gap_with_spin_orbit_eV": 0.25, "least_direct_gap_with_spin_orbit_eV": 0.25, "dimensions_of_bonding": 2, "is_polar": false, "nearest_neighbours_Å": {"Bi–Se": 2.9, "Ba–Se": 3.22}, "neighbours": {"Ba": "6 Se (3 at 3.22 and 3 at 3.24 Å) [BaSe₆ octahedron, angles 85 to 95°]", "Bi": "6 Se (3 at 2.90 and 3 at 3.15 Å) [BiSe₆ octahedron, angles 87 to 98°]", "Se1": "6 Ba at 3.24 Å", "Se2": "3 Bi at 2.90 Å", "Se3": "3 Bi at 3.15 Å and 3 Ba at 3.22 Å"}, "lowest_mixture_of_other_formulas": [{"formula": "BaBi2Se4", "space_group": "P-6", "share_of_atoms": 0.778, "formation_energy_eV_per_atom": -1.04, "structure_is_by_analogy": true}, {"formula": "BaSe", "space_group": "Fm-3m", "share_of_atoms": 0.222, "formation_energy_eV_per_atom": -2.395, "structure_is_from": "the Materials Project"}], "energy_above_that_mixture_meV_per_atom": 97}, "notes_on_the_results": {"notes": ["Through its 6 Se, Ba shares edges with 9 Ba and 3 Bi, and corners with 3 Ba (Ba–Se–Ba 180°) and 3 Bi. Through its 6 Se, Bi shares edges with 3 Ba and 6 Bi, and corners with 3 Ba.", "The strongest bonds, judged by their lengths, form layers, and the shortest contact between those is Se–Se at 3.66 Å.", "No moments survive from a start with parallel spins.", "The band gap is direct, at Γ."]}, "run_times": {"relaxation_and_ground_state": ["The learned potential PET-MAD, first guess at the structure, which DFT may not use (9 atoms): 14 s on 4 vCPUs (AMD EPYC).", "r²SCAN+rVV10 single point, 2 runs (9 atoms): 12 s (36 k-points, spin-polarised) and 12 s (72 k-points) on 4 vCPUs (AMD EPYC).", "r²SCAN+rVV10 relaxation, 2 runs (9 atoms): 6 s (225 k-points, 2 steps) and 11 s (98 k-points, 7 steps) on 16 vCPUs (AMD EPYC).", "r²SCAN+rVV10 single point with band energies (9 atoms, 98 k-points, bands at 69 k-points): 8 s on 16 vCPUs (AMD EPYC).", "r²SCAN+rVV10 single point with band energies (9 atoms, 98 k-points, bands at 5 k-points): 10 s on 4 vCPUs (AMD EPYC).", "r²SCAN+rVV10+SOC single point with band energies, 2 runs (9 atoms, 72 k-points): 10 s (bands at 7 k-points) and 10 s (with a search for the band edges over many further k-points) on 16 vCPUs (AMD EPYC).", "Together these used 15 vCPU-minutes."]}}